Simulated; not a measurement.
{"material": "amorphous As₃₀Ge₁₁Si₁₁Te₄₈", "nominal_atomic_percent": {"As": 30.0, "Ge": 11.0, "Si": 11.0, "Te": 48.0}, "how_its_cells_were_made": "A learned potential (a NEP) cooled 6 melts of about 100 atoms (starting temperature 1200 K) at 0.7 K/ps, under 0.3 GPa, and another, PET-MAD, annealed them. VASP, in r²SCAN+rVV10 without spin, then relaxed each glass's atoms and volume at 0 K. The melts were cooled under a load, which was chosen to bring six trial glasses near their measured densities. So fast a quench leaves more disorder than a real glass has, and the composition may really crystallise or unmix.", "cell": "Number 6 of 6. One cell's values scatter about the glass's.", "atoms_in_the_cell": {"As": 30, "Ge": 11, "Si": 11, "Te": 48}, "structure": {"method": "A learned potential's quench, last relaxed in r²SCAN+rVV10 by our DFT code.", "cubic_cell_side_angstrom": 14.802, "positions_angstrom": {"As": [[5.33, 5.95, 4.37], [9.58, 0.81, 12.71], [0.52, 4.16, 6.25], [2.63, 6.88, 1.79], [2.16, 10.75, 10.09], [7.45, 0.53, 4.08], [6.48, 3.89, 5.12], [4.72, 1.54, 10.21], [2.71, 3.33, 3.67], [4.0, 1.45, 2.66], [9.74, 10.19, 9.28], [13.92, 3.84, 12.85], [4.71, 3.92, 10.69], [7.15, 7.08, 3.07], [7.41, 14.79, 11.84], [8.87, 5.37, 3.62], [3.39, 6.78, 8.67], [0.69, 9.46, 11.68], [10.38, 2.58, 11.27], [7.14, 6.1, 7.79], [6.23, 2.45, 3.1], [7.07, 0.92, 9.57], [4.48, 12.09, 2.14], [14.72, 13.01, 12.85], [7.25, 14.06, 1.94], [10.15, 6.97, 5.1], [13.43, 11.85, 9.45], [2.76, 12.26, 3.9], [0.35, 6.19, 2.38], [10.81, 12.69, 12.02]], "Ge": [[5.98, 9.47, 9.02], [5.07, 4.92, 8.45], [1.98, 12.91, 11.38], [11.72, 1.25, 9.56], [3.48, 14.6, 4.47], [0.88, 12.41, 2.28], [11.83, 13.1, 2.87], [1.23, 3.49, 14.09], [4.81, 1.14, 12.8], [9.33, 0.42, 1.37], [8.75, 4.42, 8.58]], "Si": [[8.25, 2.85, 10.3], [10.3, 6.12, 1.91], [12.73, 5.32, 14.27], [13.79, 11.14, 11.67], [11.99, 4.21, 7.41], [3.98, 5.09, 2.63], [8.11, 11.98, 2.76], [11.08, 12.17, 9.7], [1.66, 13.59, 7.44], [3.45, 10.06, 1.53], [13.42, 9.69, 8.47]], "Te": [[7.0, 4.26, 11.96], [3.81, 12.25, 7.47], [4.96, 4.29, 0.42], [8.22, 12.28, 11.79], [14.64, 12.43, 6.13], [2.63, 8.83, 3.6], [1.62, 0.84, 5.98], [10.93, 6.32, 12.8], [8.9, 10.3, 1.04], [14.19, 7.26, 0.14], [13.92, 2.84, 8.25], [11.24, 9.49, 7.23], [7.68, 11.23, 7.97], [2.12, 1.15, 13.52], [0.34, 9.76, 6.61], [4.38, 9.81, 11.11], [9.93, 12.22, 4.49], [9.9, 2.9, 6.78], [10.3, 14.12, 8.35], [9.92, 1.54, 3.64], [10.95, 5.74, 9.13], [13.48, 11.11, 2.86], [13.13, 0.43, 3.67], [6.71, 10.51, 14.17], [1.46, 10.92, 0.17], [0.57, 3.55, 1.96], [4.52, 3.09, 6.67], [8.93, 6.68, 14.69], [8.48, 2.27, 14.56], [8.02, 8.55, 5.09], [4.19, 13.29, 12.69], [11.67, 10.29, 12.76], [11.55, 7.98, 3.06], [11.8, 4.12, 1.46], [4.91, 8.52, 0.18], [13.65, 0.4, 11.55], [13.12, 5.35, 5.46], [12.72, 1.73, 13.89], [1.43, 14.8, 9.63], [2.88, 5.46, 13.75], [5.41, 14.13, 6.2], [6.12, 10.9, 3.87], [14.09, 7.88, 10.12], [0.17, 0.03, 1.62], [1.55, 6.54, 6.78], [4.56, 8.5, 7.08], [11.15, 13.63, 0.4], [7.23, 7.41, 10.07]]}}, "density": {"method": "The volume that VASP's r²SCAN+rVV10 gave after the learned potential's quench.", "known_error": "It was about 4% under the measured density in 32 chalcogenide glasses and films.", "g_per_cm3": 4.85}, "thermal_conductivity": {"method": "Calculated by the harmonic theory of Allen and Feldman, in r²SCAN+rVV10 without spin, by our plane-wave PAW DFT code. That relaxed the cell's atoms again at its volume, to 0.003 eV/Å, and found its force constants by perturbation theory, at 300 eV and Γ. They were interpolated to 4×4×4 wavevectors, with the long-ranged forces of the Born charges. A mode's diffusivity sums its couplings to the others by the heat flux, and we gave that sum's delta function a Gaussian's standard deviation of 0.37 meV, which is four spacings of the lower half of the modes. The modes have Bose–Einstein statistics, and the structure is frozen at every temperature. Anharmonicity, the long free paths of sound waves, any electrons' heat and a film's interfaces are left out.", "known_error": "It usually reads low, and it failed its check on changes. For about 35 chalcogenide glasses and films at room temperature, it gave a median of about 0.75 of the measured value, and 0.6 to 1.15 for eight in ten. Most bulk selenides read about 0.7, as did Ge₂Sb₂Te₅, the best-measured film, while one laboratory's films and two Te-rich glasses mostly read high. It followed the changes among bulk Ge–Ga–Se glasses, but among like tellurides it did worse than assuming none. Other temperatures are unchecked, and many such glasses soften or crystallise below 600 K.", "at_300_k_w_per_m_k": 0.124, "along_x_y_and_z_at_300_k_w_per_m_k": [0.147, 0.124, 0.101], "by_temperature_w_per_m_k": {"100 K": 0.116, "150 K": 0.121, "200 K": 0.122, "250 K": 0.123, "300 K": 0.124, "400 K": 0.124, "500 K": 0.125, "600 K": 0.125}}, "dielectric_response": {"method": "Perturbation theory in r²SCAN+rVV10 by our DFT code, on one shifted k-point, with the ions' part from the harmonic modes at Γ. One soft mode can dominate that part in a cell.", "known_error": "These weren't checked against measurements, and defect levels in a quenched cell's gap can inflate them. In 99 chalcogenide cells the electronic constant was a median 6% above that of a method in VASP, and the static one 9%. In this cell, the program warned that the k-points may be too few for this response.", "electronic_dielectric_constant": 12.6, "static_dielectric_constant": 17.6, "mean_born_charges_e": {"As": 0.01, "Ge": 1.82, "Si": 1.86, "Te": -0.85}}, "run_times": ["r²SCAN+rVV10 relaxation, perturbation theory with a field and Allen–Feldman sums in our DFT code (100 atoms): 1,142 s on 16 vCPUs (AMD EPYC)."]}